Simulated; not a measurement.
{"formula": "Sn3Te2Se", "space_group": "C2/c", "property": "Bader charges", "method": {"name": "r²SCAN+rVV10, with Bader's analysis of the density", "program": "our DFT code", "known_error": "In our tests on over 100 crystals, our DFT code's and VASP's mean charges of an element differed by 0.01 e in the median, and by about 0.3 e at most, in perchlorates, where our DFT code's match a calculation with all the electrons."}, "notes": ["A Bader charge is not an oxidation state: in a salt it's usually smaller, and in an alloy it also counts how the atoms share the space.", "Our own script averages the atoms' charges, and gives any maximum of the density on a bond between two like atoms of a non-metal or metalloid to those atoms.", "Electrons between the atoms, as in an electride, count as an atom's unless the density has a maximum there.", "The values leave out spin–orbit coupling."], "caution": "The crystal's structure or ground state is in some doubt; see the notes after the results.", "structure": {"cell": {"a": 7.583, "b": 13.255, "c": 7.619, "beta": 109.68}, "sites": [["Sn", "4c", 0.25, 0.25, 0], ["Sn", "8f", 0.2346, 0.079, 0.5027], ["Te", "4e", 0, 0.2575, 0.25], ["Te", "4e", 0, 0.582, 0.25], ["Se", "4e", 0, 0.9101, 0.25]], "relaxed_in": "r²SCAN+rVV10", "starting_structure": "a calculated one from the Alexandria database"}, "values": {"mean_charges_e": {"Sn": 0.76, "Te": -0.69, "Se": -0.89}, "mean_basin_volumes_Å3": {"Sn": 25.1, "Te": 36.8, "Se": 31.2}}, "ground_state": {"method": "r²SCAN+rVV10", "program": "our DFT code", "energy_above_hull_meV_per_atom": 29, "magnetic_order": "none"}, "notes_on_the_results": {"notes": ["The remaining notes are on the crystal's structure and ground state.", "Another structure of this formula, one from the Materials Project in space group P-3m1, lies 9 meV per atom below the crystal.", "The ground state's bands, in r²SCAN+rVV10, touch or overlap only slightly, and that functional can close a real gap."]}, "run_times": {"this_property": ["Our DFT code, r²SCAN+rVV10 single point with Bader charges (12 atoms, 5×5×5 k-mesh): 15 s on 16 vCPUs (AMD EPYC)."]}}